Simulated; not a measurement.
{"formula": "Na3VB6O13", "space_group": "P2_12_12_1", "property": "an insulator's optical gap, which is its quasiparticle gap less the exciton's binding", "method": {"name": "G₀W₀ with the Bethe–Salpeter equation, starting from the crystal as relaxed in r²SCAN", "program": "dft", "as_run": ["Optical gap by G₀W₀ and the Bethe–Salpeter equation, in the DFT code, from r²SCAN's states on its structure from r²SCAN. Spin–orbit coupling, phonons and the ions' screening are left out."], "by_quantity": ["optical gap: G₀W₀ and the Bethe–Salpeter equation, for the lowest exciton, which may be dark or indirect"], "in_general": "The lowest singlet exciton's binding energy is taken off G₀W₀'s gap from r²SCAN. Spin–orbit coupling, phonons and the ions' screening are left out. The result missed 45 measured optical gaps above 3 eV by 0.4 eV on average, against HSE06's 0.8. It averaged 0.3 eV too low above 5 eV. Those tests extrapolated the basis, where this calculation takes the DFT code's correction for it, and their errors needn't hold where compact d or f levels form a band edge. The DFT code calculates the quasiparticle levels and solves the equation. Our own scripts extrapolate both in k-points, apply the DFT code's correction for the incomplete basis, subtract the binding from the gap, and use the Wannier–Mott formula for an exciton that is too wide.", "caveats": ["No parameter was fitted to measurement, but r²SCAN is G₀W₀'s usual start here because it came nearest to measured gaps in tests, which may have included this crystal."]}, "notes": ["Optical gap by G₀W₀ and the Bethe–Salpeter equation, in the DFT code, from r²SCAN's states on its structure from r²SCAN. Spin–orbit coupling, phonons and the ions' screening are left out."], "caution": "Some of these results are doubtful; see the notes after them.", "structure": {"cell": {"a": 7.657, "b": 10.181, "c": 12.463}, "sites": [["Na", "4a", 0.1306, 0.0046, 0.0196], ["Na", "4a", 0.2326, 0.291, 0.2638], ["Na", "4a", 0.243, 0.7261, 0.2621], ["V", "4a", 0.0502, 0.989, 0.7466], ["B", "4a", 0.0327, 0.6299, 0.0778], ["B", "4a", 0.033, 0.3707, 0.0767], ["B", "4a", 0.094, 0.0014, 0.2741], ["B", "4a", 0.1972, 0.2739, 0.5056], ["B", "4a", 0.1997, 0.7261, 0.5047], ["B", "4a", 0.2258, 0.5015, 0.9424], ["O", "4a", 0.0259, 0.8439, 0.8027], ["O", "4a", 0.0293, 0.1174, 0.3111], ["O", "4a", 0.0436, 0.0992, 0.8432], ["O", "4a", 0.0353, 0.8846, 0.3138], ["O", "4a", 0.1066, 0.8395, 0.497], ["O", "4a", 0.1117, 0.5003, 0.0414], ["O", "4a", 0.1138, 0.1574, 0.4916], ["O", "4a", 0.122, 0.5169, 0.8442], ["O", "4a", 0.1561, 0.3856, 0.4484], ["O", "4a", 0.1663, 0.7285, 0.0761], ["O", "4a", 0.1696, 0.2737, 0.0794], ["O", "4a", 0.1746, 0.6207, 0.4372], ["O", "4a", 0.2243, 0.0013, 0.1978]], "relaxed_in": "r²SCAN", "starting_structure": "a measured one from the Crystallography Open Database"}, "values": {"optical_gap_by_G₀W₀_and_the_Bethe–Salpeter_equation_in_eV": 3.37, "energy_of_the_lowest_direct_exciton_by_G₀W₀_and_the_Bethe–Salpeter_equation_in_eV": 3.37, "excess_of_the_least_direct_gap_over_the_band_gap_by_G₀W₀_before_the_exciton_in_eV": 0, "binding_energy_of_the_exciton_that_the_optical_gap_counts_in_eV": 3.08, "band_gap_by_G₀W₀_before_the_exciton_in_eV": 6.45, "is_found_to_have_a_dark_or_weak_lowest_exciton_with_no_bright_line_within_0.4_eV_(counted_as_no_if_its_brightness_isn't_calculated)": true}, "notes_on_the_results": {"notes": ["Band gap by G₀W₀: 6.45 eV, direct, at Γ. Other k-points, in another valley or along a flat band, lie so near an edge in energy that whether the gap is direct is too close to tell. Taken at face value, the valence band is 0.03 eV lower at the zone-boundary point k = (0.5, 0, 0) than at Γ, and the conduction band is about as high at the zone-boundary point k = (0, 0, 0.5) as at Γ. Here k is in the reciprocal axes of the conventional cell.", "On r²SCAN's bands, all moved by one shift, the equation binds the lowest singlet exciton by 3.16 eV below the least direct gap, with an electronic permittivity of 2.46 in the random-phase approximation, after numerical corrections to the 3.09 and 3.09 eV that meshes of 12 and 24 k-points give. On G₀W₀'s own levels, by a run on a coarse mesh, that becomes 3.08 eV.", "The lowest singlet (2 states alike) is weak, with an oscillator strength of about 0.02 per nm³, under the 0.1 that counts as bright. It sets the optical gap all the same, since it can still absorb a little, by itself or with a phonon. Where the first bright line lies isn't settled.", "Optical gap: 3.37 eV, with a numerical error of about 0.27 eV. That error's share from the basis isn't measured for this crystal, but is taken as 40% of G₀W₀'s correction for it, and at least 0.25 eV.", "The compact d levels of V converge very slowly with the basis in GW, so where they form a band edge, the gap rests on the DFT code's correction for that basis, and may be off by a few tenths of an eV. But its accuracy isn't established for V, where the error may be larger."], "on_the_method": {"caveats": ["The compact d levels of V converge very slowly with the basis in GW, so where they form a band edge, the gap rests on the DFT code's correction for that basis, and may be off by a few tenths of an eV. But its accuracy isn't established for V, where the error may be larger."], "uncertainty_of_the_calculation": {"optical gap": "0.27 eV"}}}, "run_times": {"this_calculation": ["G₀W₀@r²SCAN quasiparticle energies with their ground state, 2 runs (92 atoms, 2,478 bands, 100 eV screening cutoff): 3.0 min (4 k-points) and 5.7 min (8 k-points) on 60 vCPUs (AMD EPYC).", "G₀W₀@r²SCAN quasiparticle energies without the basis correction, with their ground state (92 atoms, 8 k-points, 2,478 bands, 100 eV screening cutoff): 5.8 min on 60 vCPUs (Intel Xeon).", "G₀W₀@r²SCAN quasiparticle energies with the basis correction, with their ground state (92 atoms, 8 k-points, 1,518 bands, 101 eV screening cutoff): 6.7 min on 60 vCPUs (Intel Xeon).", "r²SCAN single point with band energies, 3 runs (92 atoms): from 89 s (12 k-points, bands at 2 k-points) to 1.9 min (54 k-points, bands at 8 k-points) on 16 vCPUs (Intel Xeon), summing to 5.3 min.", "r²SCAN DFPT permittivity and Born charges with their ground state (92 atoms, 18 k-points): 41 min on 16 vCPUs (Intel Xeon).", "BSE@r²SCAN singlet and triplet excitons with their ground state and RPA screening, 4 runs (92 atoms, 55 valence and 12 conduction bands, 780 empty bands in the screening, 50 eV screening cutoff): from 14 min (8 k-points) to 48 min (24 k-points) on 16 vCPUs (Intel Xeon), summing to 1.9 h.", "BSE@r²SCAN singlet and triplet excitons with their ground state and RPA screening (92 atoms, 8 k-points, 95 valence and 42 conduction bands, 2,546 empty bands in the screening, 110 eV screening cutoff): 29 min on 32 vCPUs (AMD EPYC).", "BSE@G₀W₀@r²SCAN singlet exciton with its quasiparticle energies and ground state (92 atoms, 12 k-points, 55 valence and 12 conduction bands, 2,206 empty bands in the screening, 100 eV screening cutoff): 1.8 h on 32 vCPUs (AMD EPYC).", "Together these used 137 vCPU-hours."]}}